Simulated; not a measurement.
{"material": "amorphous Ge₃₆Se₃₆Te₂₈", "nominal_atomic_percent": {"Ge": 36.0, "Se": 36.0, "Te": 28.0}, "how_its_cells_were_made": "A learned potential (a NEP) cooled 6 melts of about 100 atoms (starting temperature 1200 K) at 0.7 K/ps, under 0.3 GPa, and another, PET-MAD, annealed them. VASP, in r²SCAN+rVV10 without spin, then relaxed each glass's atoms and volume at 0 K. The melts were cooled under a load, which was chosen to bring six trial glasses near their measured densities. So fast a quench leaves more disorder than a real glass has, and the composition may really crystallise or unmix.", "cell": "Number 4 of 6. One cell's values scatter about the glass's.", "atoms_in_the_cell": {"Ge": 36, "Se": 36, "Te": 28}, "structure": {"method": "A learned potential's quench, last relaxed in r²SCAN+rVV10 by our DFT code.", "cubic_cell_side_angstrom": 14.559, "positions_angstrom": {"Ge": [[0.63, 13.9, 5.74], [13.7, 3.93, 1.86], [10.51, 3.53, 5.35], [7.8, 1.3, 8.67], [13.27, 12.62, 4.7], [4.3, 10.81, 2.3], [4.27, 5.86, 7.12], [2.17, 13.54, 13.71], [9.27, 12.9, 11.07], [1.87, 2.63, 0.02], [9.89, 4.13, 10.33], [4.02, 3.45, 13.68], [7.0, 3.98, 5.81], [11.02, 1.82, 1.95], [5.26, 8.19, 4.12], [13.69, 2.18, 6.77], [3.33, 10.18, 5.91], [4.81, 0.64, 1.55], [14.07, 8.94, 4.96], [11.49, 12.96, 3.0], [4.28, 13.49, 7.03], [6.75, 6.4, 3.15], [3.55, 6.45, 11.79], [7.51, 4.38, 11.27], [2.92, 10.54, 13.38], [10.84, 13.75, 14.09], [6.84, 6.22, 13.86], [6.74, 12.24, 13.84], [7.58, 11.87, 7.88], [9.76, 9.71, 13.58], [12.56, 8.0, 11.64], [11.55, 6.51, 0.63], [5.16, 3.6, 4.23], [12.15, 5.61, 8.74], [0.21, 7.66, 12.66], [10.57, 10.57, 5.59]], "Se": [[9.18, 13.53, 8.69], [14.04, 1.28, 8.97], [5.75, 1.95, 14.41], [10.0, 11.11, 3.35], [8.11, 4.26, 13.69], [12.67, 12.98, 0.9], [1.36, 0.27, 11.91], [1.52, 4.09, 1.85], [11.72, 1.38, 5.89], [12.06, 12.04, 6.67], [2.34, 0.42, 1.13], [9.22, 12.1, 0.14], [4.57, 1.31, 3.86], [12.82, 4.54, 14.32], [6.44, 12.95, 6.13], [6.12, 13.27, 1.56], [10.44, 1.52, 14.21], [1.02, 1.64, 5.44], [14.14, 10.77, 3.42], [1.25, 5.61, 12.56], [10.28, 3.89, 2.71], [6.37, 10.2, 3.54], [12.36, 4.28, 10.65], [9.84, 0.07, 3.07], [4.0, 12.58, 12.57], [3.04, 8.82, 3.53], [8.14, 6.0, 5.06], [4.13, 1.1, 7.81], [8.75, 9.97, 7.01], [6.24, 4.27, 2.25], [11.52, 13.4, 11.82], [13.35, 1.64, 2.33], [9.92, 5.23, 8.11], [0.36, 7.04, 3.78], [1.27, 11.64, 0.22], [9.73, 1.74, 10.17]], "Te": [[3.11, 4.98, 4.93], [2.85, 12.88, 4.81], [12.46, 10.34, 13.08], [6.13, 10.8, 9.78], [14.41, 1.98, 13.07], [2.46, 6.5, 8.86], [0.92, 9.66, 7.01], [8.38, 1.9, 5.42], [12.58, 8.19, 9.06], [7.5, 14.39, 12.34], [12.71, 5.57, 3.6], [1.43, 3.93, 9.11], [6.08, 4.3, 8.22], [11.64, 8.17, 5.56], [4.06, 3.79, 11.13], [5.36, 8.19, 6.76], [9.16, 10.31, 10.98], [4.25, 5.94, 14.53], [7.91, 7.72, 1.18], [14.13, 4.78, 7.05], [4.79, 9.27, 0.0], [6.87, 7.05, 11.42], [5.59, 0.37, 10.03], [1.62, 9.51, 11.38], [10.5, 6.88, 12.63], [13.66, 8.58, 0.41], [3.6, 11.57, 8.7], [0.36, 13.5, 8.32]]}}, "density": {"method": "The volume that VASP's r²SCAN+rVV10 gave after the learned potential's quench.", "known_error": "It was about 4% under the measured density in 32 chalcogenide glasses and films.", "g_per_cm3": 4.86}, "thermal_conductivity": {"method": "Calculated by the harmonic theory of Allen and Feldman, in r²SCAN+rVV10 without spin, by our plane-wave PAW DFT code. That relaxed the cell's atoms again at its volume, to 0.003 eV/Å, and found its force constants by perturbation theory, at 300 eV and Γ. They were interpolated to 4×4×4 wavevectors, with the long-ranged forces of the Born charges. A mode's diffusivity sums its couplings to the others by the heat flux, and we gave that sum's delta function a Gaussian's standard deviation of 0.35 meV, which is four spacings of the lower half of the modes. The modes have Bose–Einstein statistics, and the structure is frozen at every temperature. Anharmonicity, the long free paths of sound waves, any electrons' heat and a film's interfaces are left out.", "known_error": "It usually reads low, and it failed its check on changes. For about 35 chalcogenide glasses and films at room temperature, it gave a median of about 0.75 of the measured value, and 0.6 to 1.15 for eight in ten. Most bulk selenides read about 0.7, as did Ge₂Sb₂Te₅, the best-measured film, while one laboratory's films and two Te-rich glasses mostly read high. It followed the changes among bulk Ge–Ga–Se glasses, but among like tellurides it did worse than assuming none. Other temperatures are unchecked, and many such glasses soften or crystallise below 600 K.", "at_300_k_w_per_m_k": 0.142, "along_x_y_and_z_at_300_k_w_per_m_k": [0.142, 0.156, 0.129], "by_temperature_w_per_m_k": {"100 K": 0.131, "150 K": 0.137, "200 K": 0.14, "250 K": 0.142, "300 K": 0.142, "400 K": 0.143, "500 K": 0.144, "600 K": 0.144}}, "dielectric_response": {"method": "Perturbation theory in r²SCAN+rVV10 by our DFT code, on one shifted k-point, with the ions' part from the harmonic modes at Γ. One soft mode can dominate that part in a cell.", "known_error": "These weren't checked against measurements, and defect levels in a quenched cell's gap can inflate them. In 99 chalcogenide cells the electronic constant was a median 6% above that of a method in VASP, and the static one 9%. In this cell, the program warned that the k-points may be too few for this response.", "electronic_dielectric_constant": 11.4, "static_dielectric_constant": 18.7, "mean_born_charges_e": {"Ge": 2.27, "Se": -1.67, "Te": -0.77}}, "run_times": ["r²SCAN+rVV10 relaxation, perturbation theory with a field and Allen–Feldman sums in our DFT code (100 atoms): 1,200 s on 16 vCPUs (AMD EPYC)."]}